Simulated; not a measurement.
{"formula": "ScMgPd", "space_group": "Cmcm", "property": "relaxed structure and formation energy", "method": {"name": "r²SCAN", "program": "dft", "known_error": "On alloys and other crystals with few anions or none in our tests, it missed measured formation enthalpies by 0.05 eV per atom and volumes by 1.5% on average. Its competing phases and elements may have used any of our builds. Put on one zero, their energies agreed within 0.13 meV per atom in nine of ten, but about one magnetic run in fifty ended in another state."}, "notes": ["A learned potential took the relaxation's first steps, and DFT finished it. No distortion of lower symmetry was looked for, except any that an order of spins or orbitals brings, so the crystal may be unstable against one.", "The hull is built from a list of measured and predicted phases of these elements, in the same method. Most of those were relaxed by a learned potential and then loosely by DFT, which in a few left the potential's cell as it was.", "In our tests the cohesive energies of 22 transition metals missed by 0.4 eV per atom on average, and a compound carries its elements' errors in proportion.", "The states at the Fermi level are averaged over about 0.1 eV.", "The formation energy is relative to hcp Sc (ferromagnetic in r²SCAN, unlike the real metal; the moments lower that metal by about 40 meV per Sc atom), hcp Mg and fcc Pd (ferromagnetic in r²SCAN, unlike the real metal; the moments lower that metal by about 10 meV per Pd atom)."], "values": {"formation_energy_eV_per_atom": -0.618, "energy_above_hull_meV_per_atom": 2, "cohesive_energy_eV_per_atom": 3.9, "band_gap_eV": 0.0, "states_at_fermi_level_per_eV_per_atom": 0.68, "unenhanced_sommerfeld_coefficient_mJ_per_K2_per_mol_of_atoms": 1.61, "density_g_per_cm3": 5.13, "volume_Å3_per_atom": 18.96, "magnetic_order": "none", "dimensions_of_bonding": 3, "is_polar": false, "nearest_neighbours_Å": {"Mg–Pd": 2.79, "Sc–Pd": 2.81}, "neighbours": {"Sc": "5 Pd (2 at 2.81, 1 at 2.83 and 2 at 2.94 Å), 6 Mg (2 at 3.09 and 4 at 3.19 Å) and 4 Sc at 3.69 Å", "Mg": "4 Pd at 2.79 Å, 2 Mg at 2.82 Å and 6 Sc (2 at 3.09 and 4 at 3.19 Å)", "Pd": "4 Mg at 2.79 Å and 5 Sc (2 at 2.81, 1 at 2.83 and 2 at 2.94 Å)"}, "shortest_distances_of_other_pairs_Å": {"Pd–Pd": 3.45}, "lowest_mixture_of_other_formulas": [{"formula": "Sc2MgPd2", "space_group": "P4/mbm", "share_of_atoms": 0.714, "formation_energy_eV_per_atom": -0.738, "structure_is_from": "OQMD"}, {"formula": "ScMg4Pd", "space_group": "Cmmm", "share_of_atoms": 0.286, "formation_energy_eV_per_atom": -0.326, "structure_is_by_analogy": true}], "energy_above_that_mixture_meV_per_atom": 2}, "structure": {"cell": {"a": 4.393, "b": 9.184, "c": 5.641}, "sites": [["Sc", "4c", 0, 0.2999, 0.25], ["Mg", "4a", 0, 0, 0], ["Pd", "4c", 0, 0.6085, 0.25]], "relaxed_in": "r²SCAN", "before_relaxation": {"source": "a guess, made by putting other elements into another crystal's structure, and relaxing or resizing it with learned potentials", "space_group": "Cmcm", "cell": {"a": 4.44, "b": 9.219, "c": 5.625}, "sites": [["Sc", "4c", 0, 0.3001, 0.25], ["Mg", "4a", 0, 0, 0], ["Pd", "4c", 0, 0.6075, 0.25]]}}, "notes_on_the_results": {"notes": ["Another structure of this formula, one built by analogy with a form of YMgPd, in space group P-62m, lies 9 meV per atom above the crystal.", "The relaxed crystal is itself among the listed phases, one built by analogy with a form of ScPdZn.", "No lower state came from starting with parallel or opposed spins."]}, "run_times": {"relaxation_and_ground_state": ["The learned potential PET-MAD, first guess at the structure, which DFT may not use (6 atoms): 13 s on 4 vCPUs (Intel Xeon).", "r²SCAN single point, 10 runs: from 7 s (6 atoms, 300 k-points, light settings) to 22 s (12 atoms, 150 k-points, spin-polarised, light settings) on 4 vCPUs (AMD EPYC), summing to 2.2 min.", "r²SCAN single point, 2 runs (12 atoms, 192 k-points, spin-polarised, light settings): 13 to 14 s each on 16 vCPUs (AMD EPYC).", "r²SCAN relaxation (6 atoms, 320 k-points, 5 steps): 16 s on 4 vCPUs (AMD EPYC).", "r²SCAN single point with band energies (6 atoms, 480 k-points, bands at 330 k-points): 7 s on 16 vCPUs (AMD EPYC).", "Together these used 20 vCPU-minutes."]}}